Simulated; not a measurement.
{"material": "Ca3Rh8B6", "space_group": "Fmmm (69)", "method": "Plane-wave PAW DFT in our DFT code, on a perfect, fully ordered crystal, which may really be disordered, or stable only at another pressure or temperature. The main method, r²SCAN, relaxed it at 0 K within its space group, and searched its primitive cell for a lower electronic or magnetic state. Its Fermi surface is in r²SCAN, PBEsol, LAK (the meta-GGA of Lebeda, Aschebrock and Kümmel), HSE06 and r²SCAN with spin–orbit coupling, all from that structure and any moments, with no further search. Spin–orbit coupling is left out unless it's named. The interpolated bands were cut into sheets at a row of energies, for a thermal mean at 295 K, and Chambers's formula was summed over the electrons' semiclassical orbits on them, without magnetic breakdown. Except in any section on phonons, the scattering isn't calculated. Every state is assumed to have either the same mean free path λ or the same relaxation time, whose size then cancels from the weak-field Hall coefficient. In r²SCAN with spin–orbit coupling the sheets are the program's coarser ones, since the run with the usual ones failed. The Hall tensors for assumed scattering in r²SCAN with spin–orbit coupling, at 295 K, and any bands' parts of them, come instead from further runs, in which our own code summed the weak-field limit of Chambers's formula over the sheets' triangles, with no orbits. Those sheets were cut at the usual accuracy, though in r²SCAN with spin–orbit coupling without the program's optional refinement.", "definitions": "The Hall tensor R is that of E = (R B) × J, and is negative for electrons. Its mean is a third of its trace. The Hall density is 1/|eR|, from that mean, and counts the carriers only for a single round pocket. ρλ is the resistivity times an equal path, and its mean is that of the mean conductivity. The Hall mobility is the size of the mean R over the mean resistivity, so in an anisotropic metal it mixes directions. It's left out where the anisotropy is extreme, or puts it above the mobility for every choice of axes. The ballistic conductance is per area of the named plane. x lies along a, y in the plane of a and b, and z at right angles to both.", "tests": "Our tests, as shares of a Hall tensor's largest component (or of 0.5e-10 m³/C, if that is more), for assumed scattering: in the main method, finer meshes and sheets moved about 4,000 metals' tensors at 0 K by a median 0.3%, about one in 100 by over 10%, and the worst by 56%. Our own sum over the triangles stands in for the orbits where the usual sheets failed, where ρλ differs over tenfold between directions, or where the tensors at 0 and 295 K lie very far apart. In PBEsol, VASP with BoltzTraP2 repeated 131 cells of up to 8 atoms within a median 2.5% for equal paths and 5% for equal times, though a tenth were over about 20% off, and the worst 73%. The finer settings moved the mean transverse magnetoresistance at 100 T nm by a median 0.3% of itself and up to 20%, where it's over 0.001%. HSE06's k-mesh is twice as coarse as the others', and neither it nor the phonons' meshes were tested.", "lab_check": "Our Hall coefficients missed their lab check, which was fixed beforehand for equal paths. In 15 nonmagnetic compounds at room temperature, two of them silicides and none an aluminide, the main method's differed from the measured ones by a median 59%, with one sign wrong, and 5 of 14 elements' signs were wrong too. For equal times the compounds' differed by 57%, with no sign wrong. With the phonons' own scattering they differed by 39%, with no sign wrong, in the 14 that gave a value. Most of the measurements are of films or were read off figures, and three doubtful ones were left out. Other studies of three of our worst misses, which we looked for only afterwards, differ from those used by up to tenfold and lie nearer to ours, so these figures may overstate our errors up to twofold.", "doubts": ["Some of these results are doubtful; see the notes after them."], "with_the_phonons'_scattering": "Its phonons weren't calculated, so its stability is unchecked too.", "Hall_coefficient_at_295_K_for_assumed_scattering_1e-10_m3_C": {"r²SCAN": {"equal_mean_free_paths": {"field along a": 7.91, "field along b": 1.15, "field along c": 1.34, "mean": 3.46}, "equal_relaxation_times": {"field along a": 6.45, "field along b": 1.27, "field along c": 3.56, "mean": 3.76}}, "PBEsol": {"equal_mean_free_paths": {"field along a": 7.39, "field along b": 1.5, "field along c": 1.38, "mean": 3.42}, "equal_relaxation_times": {"field along a": 6.46, "field along b": 1.74, "field along c": 3.67, "mean": 3.96}}, "LAK": {"equal_mean_free_paths": {"field along a": 8.47, "field along b": 0.777, "field along c": 1.33, "mean": 3.52}, "equal_relaxation_times": {"field along a": 6.42, "field along b": 0.741, "field along c": 3.52, "mean": 3.56}}, "HSE06": {"equal_mean_free_paths": {"field along a": 7.89, "field along b": 1.52, "field along c": 1.32, "mean": 3.58}, "equal_relaxation_times": {"field along a": 5.33, "field along b": 1.12, "field along c": 3.58, "mean": 3.34}}, "r²SCAN with spin–orbit coupling": {"equal_mean_free_paths": {"field along a": 8.04, "field along b": 1.1, "field along c": 1.4, "mean": 3.51}, "equal_relaxation_times": {"field along a": 6.73, "field along b": 1.31, "field along c": 3.45, "mean": 3.83}}}, "its_mean_for_equal_paths": {"sign": "All 5 methods with a value have it positive, though they share that assumption.", "range_across_methods_1e-10_m3_C": 0.16, "as_percent_of_their_mean_size": 4.6}, "from_that_mean": {"r²SCAN": {"sign": "as of holes", "Hall_density_1e22_per_cm3": 1.8, "Hall_density_per_atom": 0.241, "Hall_mobility_for_each_nm_of_path_cm2_V_s": 1.63}, "PBEsol": {"sign": "as of holes", "Hall_density_1e22_per_cm3": 1.82, "Hall_density_per_atom": 0.244, "Hall_mobility_for_each_nm_of_path_cm2_V_s": 1.65}, "LAK": {"sign": "as of holes", "Hall_density_1e22_per_cm3": 1.77, "Hall_density_per_atom": 0.237, "Hall_mobility_for_each_nm_of_path_cm2_V_s": 1.58}, "HSE06": {"sign": "as of holes", "Hall_density_1e22_per_cm3": 1.75, "Hall_density_per_atom": 0.233, "Hall_mobility_for_each_nm_of_path_cm2_V_s": 1.42}, "r²SCAN with spin–orbit coupling": {"sign": "as of holes", "Hall_density_1e22_per_cm3": 1.78, "Hall_density_per_atom": 0.238, "Hall_mobility_for_each_nm_of_path_cm2_V_s": 1.63}}, "by_band_in_r²SCAN_for_equal_paths": {"about": "The bands near the Fermi level, upwards in energy, but for those with next to no part. Two that a screw axis sticks together on a face of the zone count as one.", "bands": [{"percent_of_the_conductivity": 4.7, "part_of_the_mean_Hall_coefficient_1e-10_m3_C": 1.51}, {"percent_of_the_conductivity": 51.0, "part_of_the_mean_Hall_coefficient_1e-10_m3_C": 6.15}, {"percent_of_the_conductivity": 44.3, "part_of_the_mean_Hall_coefficient_1e-10_m3_C": -4.2}]}, "magnetoresistance": {"about": "The rise of the resistivity in a field, in % and to no finer than 0.001, for equal paths. It depends only on the field times the path. A mean is over fields and currents along x, y and z. These values have no lab check.", "transverse_mean": {"r²SCAN": {"100 T nm": 2.3, "1000 T nm": 63.0}, "PBEsol": {"100 T nm": 2.4, "1000 T nm": 63.0}, "LAK": {"100 T nm": 2.3, "1000 T nm": 62.0}, "HSE06": {"100 T nm": 2.0, "1000 T nm": 59.0}, "r²SCAN with spin–orbit coupling": {"100 T nm": 2.1, "1000 T nm": 62.0}}, "longitudinal_mean": {"r²SCAN": {"100 T nm": 0.53, "1000 T nm": 9.9}, "PBEsol": {"100 T nm": 0.54, "1000 T nm": 10.0}, "LAK": {"100 T nm": 0.52, "1000 T nm": 9.3}, "HSE06": {"100 T nm": 0.35, "1000 T nm": 6.9}, "r²SCAN with spin–orbit coupling": {"100 T nm": 0.44, "1000 T nm": 9.4}}, "in_r²SCAN_at_100_T_nm": {"field along x": {"current along x": 0.53, "current along y": 1.7, "current along z": 3.6}, "field along y": {"current along x": 1.2, "current along y": 0.69, "current along z": 4.4}, "field along z": {"current along x": 0.96, "current along y": 2.0, "current along z": 0.37}}}, "Fermi_surface": {"r²SCAN": {"rho_lambda_1e-16_ohm_m2": {"along a": 19.8, "along b": 24.5, "along c": 20.1, "mean": 21.3}, "mean_speed_1e5_m_s": 4.9, "ballistic_conductance_1e15_S_m2": {"(001)": 0.345, "(100)": 0.361, "(010)": 0.301, "(110)": 0.348, "(101)": 0.369, "(011)": 0.338, "(111)": 0.354}}, "PBEsol": {"rho_lambda_1e-16_ohm_m2": {"along a": 19.6, "along b": 24.1, "along c": 19.0, "mean": 20.7}, "mean_speed_1e5_m_s": 4.64, "ballistic_conductance_1e15_S_m2": {"(001)": 0.361, "(100)": 0.368, "(010)": 0.308, "(110)": 0.354, "(101)": 0.377, "(011)": 0.348, "(111)": 0.361}}, "LAK": {"rho_lambda_1e-16_ohm_m2": {"along a": 20.2, "along b": 25.0, "along c": 22.1, "mean": 22.3}, "mean_speed_1e5_m_s": 4.93, "ballistic_conductance_1e15_S_m2": {"(001)": 0.321, "(100)": 0.352, "(010)": 0.293, "(110)": 0.34, "(101)": 0.357, "(011)": 0.323, "(111)": 0.344}}, "HSE06": {"rho_lambda_1e-16_ohm_m2": {"along a": 21.5, "along b": 27.7, "along c": 27.7, "mean": 25.2}, "mean_speed_1e5_m_s": 5.92, "ballistic_conductance_1e15_S_m2": {"(001)": 0.269, "(100)": 0.325, "(010)": 0.262, "(110)": 0.313, "(101)": 0.323, "(011)": 0.282, "(111)": 0.314}}, "r²SCAN with spin–orbit coupling": {"rho_lambda_1e-16_ohm_m2": {"along a": 19.8, "along b": 25.0, "along c": 20.6, "mean": 21.6}, "mean_speed_1e5_m_s": 4.75, "ballistic_conductance_1e15_S_m2": {"(001)": 0.34, "(100)": 0.36, "(010)": 0.296, "(110)": 0.346, "(101)": 0.367, "(011)": 0.332, "(111)": 0.351}}}, "at_0_K": {"Hall_coefficient_1e-10_m3_C": {"r²SCAN": {"equal_mean_free_paths": {"field along a": 8.47, "field along b": 0.584, "field along c": 1.39, "mean": 3.48}, "equal_relaxation_times": {"field along a": 6.65, "field along b": 0.749, "field along c": 3.54, "mean": 3.65}}}, "largest_change_of_a_component_with_finer_meshes_and_sheets_in_r²SCAN": {"equal_mean_free_paths": {"1e-10_m3_C": 0.019, "percent_of_the_largest_component": 0.2}, "equal_relaxation_times": {"1e-10_m3_C": 0.011, "percent_of_the_largest_component": 0.2}}}, "copper_calculated_likewise": {"Hall_coefficient_at_295_K_1e-10_m3_C": {"with_the_phonons'_scattering": {"r²SCAN": -0.399, "PBEsol": -0.389, "RPBE": -0.477}, "equal_mean_free_paths": {"r²SCAN": -0.357, "PBEsol": -0.358, "LAK": -0.35, "HSE06": -0.375}, "equal_relaxation_times": {"r²SCAN": -0.452, "PBEsol": -0.453, "LAK": -0.444, "HSE06": -0.472}}, "transverse_magnetoresistance_at_100_T_nm_percent": {"r²SCAN": 0.027, "PBEsol": 0.027, "LAK": 0.027, "HSE06": 0.028}}, "structure_in_r²SCAN": {"conventional_cell": {"lengths_A": [5.4989, 9.7241, 17.0128], "angles_deg": [90.0, 90.0, 90.0]}, "primitive_vectors_A": [[0.0, 4.862, 8.5064], [2.7494, 0.0, 8.5064], [2.7494, 4.862, 0.0]], "fractional_sites": [["Ca", 0.0, 0.0, 0.0], ["Ca", 0.1821, 0.1821, 0.8179], ["Ca", 0.8179, 0.8179, 0.1821], ["Rh", 0.25, 0.25, 0.25], ["Rh", 0.75, 0.75, 0.75], ["Rh", 0.4135, 0.4135, 0.5865], ["Rh", 0.5865, 0.5865, 0.4135], ["Rh", 0.0848, 0.0848, 0.4152], ["Rh", 0.4152, 0.4152, 0.0848], ["Rh", 0.9152, 0.9152, 0.5848], ["Rh", 0.5848, 0.5848, 0.9152], ["B", 0.3334, 0.6666, 0.3334], ["B", 0.6666, 0.3334, 0.6666], ["B", 0.4889, 0.1687, 0.8313], ["B", 0.1687, 0.4889, 0.5111], ["B", 0.8313, 0.5111, 0.4889], ["B", 0.5111, 0.8313, 0.1687]]}, "notes_on_the_results": {"doubts": ["In HSE06 the program warned of a possible lower state, with a gap or unpaired spins, though true metals can get that warning too. None was searched for."]}, "run_times": ["r²SCAN relaxation of the crystal, with a search for lower electronic states, in our DFT code (17 atoms): 276 s on 32 vCPUs (AMD EPYC).", "r²SCAN Fermi sheets at 295 K, with their orbits in a magnetic field, in our DFT code (17 atoms): 386 s on 16 vCPUs (AMD EPYC).", "r²SCAN Fermi sheets at 0 K, with their orbits in a magnetic field, in our DFT code, 2 runs (17 atoms): 85 to 160 s each on 16 vCPUs (AMD EPYC, Intel Xeon).", "PBEsol Fermi sheets at 295 K, with their orbits in a magnetic field, in our DFT code (17 atoms): 344 s on 16 vCPUs (Intel Xeon).", "LAK Fermi sheets at 295 K, with their orbits in a magnetic field, in our DFT code (17 atoms): 211 s on 16 vCPUs (AMD EPYC).", "HSE06 Fermi sheets at 295 K, with their orbits in a magnetic field, in our DFT code (17 atoms): 382 s on 16 vCPUs (AMD EPYC).", "r²SCAN with spin–orbit coupling Fermi sheets at 295 K, with their orbits in a magnetic field, in our DFT code, in which at least one calculation stopped for want of memory: 484 s on 16 vCPUs (Intel Xeon).", "r²SCAN with spin–orbit coupling Fermi sheets at 295 K, with their orbits in a magnetic field, in our DFT code (17 atoms): 147 s on 16 vCPUs (AMD EPYC).", "r²SCAN with spin–orbit coupling Fermi sheets at 295 K, for the sum over their triangles, in our DFT code (17 atoms): 187 s on 16 vCPUs (AMD EPYC)."]}